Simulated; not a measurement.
{"what": "The passage of one Sb atom through monolayer 1H-MoSe₂ with a vacancy of one Mo and all its six Se neighbours.", "series": ["Metals through monolayer 1H-MoSe₂ with a vacancy of one Mo and all its six Se neighbours (the metal changes)", "Sb through openings in monolayer 1H-MoSe₂ (the opening changes)"], "method": "Plane-wave PAW DFT in our DFT code, with a smooth cutoff about 450 eV, Gaussian smearing of 0.01 eV, a dipole correction and a search for lower electronic states at each minimum and top. Structures, and every value that names no other method, are from r²SCAN+rVV10 on Γ alone, at its own lattice constant. The values of HSE06+rVV10, rev-vdW-DF2, RPBE are single points at those structures, and not their own minima or saddles. HSE06's rVV10 has our DFT code's own fitted damping. RPBE has no dispersion. Each value under energies includes the change that r²SCAN+rVV10 gave on a Γ-centred 3×3 k-mesh. The periodic cell is neutral, with one guest, and the sheet free-standing, with no substrate, metal film or field. Energies are static, with no zero-point or thermal terms, and with collinear spin and no spin–orbit coupling.", "search": "The learned potential PET-MAD-S 1.6 proposed the structures: it dropped the atom on up to ten spots of each face (or of one, where they're alike) and put it at 16 random places in the sheet, all within 3.9 Å of the defect's middle. The minima and tops given here were then relaxed in r²SCAN+rVV10, with every atom free and the cell fixed, the tops by a climbing elastic band. The atom was also dropped into the widest channel in r²SCAN+rVV10 itself. The path is the lowest over all those hops, which may be joined through copies by symmetry. Hops that looked far lower than the highest weren't climbed. No path was tried on which the atom stays behind in place of one of the sheet's, so a lower route may exist.", "lab_check": "The barriers are unchecked, as we found no measured one for a metal's passage through a known opening. Against related measurements, mostly on supported sheets or bulk crystals, r²SCAN+rVV10 missed two of our marks. Taking a top under the free atom's energy plus 0.3 eV as passable, it gave 4 of 5 reported outcomes (3 of them inferred with DFT's help), but not the only one that was blocked, Au at bilayer silica. For K on graphene it gave a binding 46% (0.46 eV) stronger, and a height just over 7% lower, than those on graphite, against marks of 25% and 7%. It met our marks on 6 bond lengths in graphene's holes (1.2% off on average; 4 are EXAFS fits of N-doped carbon powders) and on adatoms' sites and magnetism (5 of 6 right, but not Co's site).", "known_errors": "The search can miss a lower path or minimum. A second one, with other random starts and twice the effort, moved 5 of 58 random cases' barriers by over 0.1 eV: one down by 0.4 eV (53%), and four up by 8 to 14%. Another learned potential led DFT to a barrier over 0.1 eV lower in 2 of 27 (by 4 to 5%), and to such a deeper minimum in 1 of 28 (by 7% of its binding). Cells about twice as large moved 10 barriers by 0.05 eV on average (1.5% of their mean, but 45% of the smallest), and their binding energies by up to 7%, though the cases that depend most on the k-mesh weren't among them. In 4 cases VASP, on the same structures, differed by up to 0.02 eV in the barrier (at most 8%) and up to 0.13 eV in the binding energy (29% of that one).", "definitions": "A minimum counts if the guest has pulled none of the sheet's atoms from its place and lies within 4.7 Å of the defect's axis, or else only where no other was found. A landing is the lowest such one that an atom dropped from that side relaxed into, which can lie within the sheet, or at which the proposed paths stopped at over 2.2 Å from the middle on that side, if the way from there has the same top. A barrier is the path's top over that landing, so it leaves out the energy to get away again afterwards. The binding energy is the free atom's and the empty sheet's, less that of the deepest minimum that counts, which needn't lie on the path. A height is over the sheet's middle plane, as that lies about the atom. The solid metal is rhombohedral Sb.", "empty_sheet": {"cell": "Mo26Se48", "unstrained_lattice_constant_A": 3.304, "faces_are_alike": true, "widest_straight_channel_radius_to_the_nuclei_A": 3.23, "cell_moment_muB": {"r²SCAN+rVV10": 4.0, "HSE06+rVV10": 4.0, "rev-vdW-DF2": 0.01, "RPBE": 4.0}, "highest_filled_and_lowest_empty_level_from_the_upper_vacuum_eV": {"r²SCAN+rVV10": [-5.34, -5.01], "HSE06+rVV10": [-5.64, -4.82]}, "about": "This is the lowest form that was found from starts near the plain cut. One whose atoms have hopped to other sites could be lower.", "largest_move_as_the_opening_relaxed_A": 0.41}, "free_atom_moment_muB": {"r²SCAN+rVV10": 3.0, "HSE06+rVV10": 3.0, "rev-vdW-DF2": 3.0, "RPBE": 3.0}, "outcome": "From above the atom relaxes as far as it does from below, so no barrier was found on the way in. What holds it back is the depth of its minimum. In r²SCAN+rVV10 the opening holds the atom 6.0 eV more tightly than the perfect sheet does, so getting away costs more than passing.", "energies": {"barrier_from_above_eV": {"r²SCAN+rVV10": 0.0}, "binding_energy_eV": {"r²SCAN+rVV10": 6.28, "HSE06+rVV10": 6.25, "rev-vdW-DF2": 6.48, "RPBE": 5.68}, "deepest_minimum_over_the_solid_metal_eV": {"r²SCAN+rVV10": -3.49}, "deepest_minimum_over_an_adatom_on_the_perfect_sheet_eV": {"r²SCAN+rVV10": -5.99, "HSE06+rVV10": -5.9, "rev-vdW-DF2": -6.13, "RPBE": -5.75}}, "agreement": {"binding_energy": "The 4 functionals span 0.80 eV (13% of r²SCAN+rVV10's value), and agree on the sign."}, "landing_from_above": {"height_A": -0.0, "nearest_neighbours_A": {"Mo": [2.96, 2.97, 3.01, 3.02, 3.12, 3.12]}, "guest_hirshfeld_moment_muB": 0.02, "guest_bader_charge_e": -0.44, "largest_move_of_a_sheet_atom_A": 0.28, "cell_moment_muB": {"r²SCAN+rVV10": 1.0, "HSE06+rVV10": 1.0, "rev-vdW-DF2": 1.0, "RPBE": 1.0}, "highest_filled_and_lowest_empty_level_from_the_upper_vacuum_eV": {"r²SCAN+rVV10": [-5.37, -5.15], "HSE06+rVV10": [-5.6, -5.05]}}, "structures": {"about": "Cartesian positions in Å, from r²SCAN+rVV10, of the guest and of 24 of the sheet's atoms about its way.", "cell": [[14.866, 8.583, 0.0], [-14.866, 8.583, 0.0], [0.0, 0.0, 17.0]], "empty": ["Mo 3.23 -0.29 0.00", "Se 4.89 -0.98 1.68", "Se 4.89 -0.98 -1.68", "Se -2.96 1.71 1.56", "Se -2.96 1.71 -1.56", "Mo -1.33 2.95 0.00", "Se -1.60 4.72 1.68", "Se -1.60 4.72 -1.68", "Mo 1.36 2.97 0.00", "Se 2.98 1.72 1.58", "Se 2.98 1.72 -1.58", "Se 1.60 4.74 1.69", "Se 1.60 4.74 -1.69", "Mo -1.89 -2.66 0.00", "Se 0.00 -3.44 1.58", "Se 0.00 -3.44 -1.58", "Mo 1.86 -2.65 0.00", "Se 3.29 -3.75 1.69", "Se 3.29 -3.75 -1.68", "Se -3.30 -3.76 1.69", "Se -3.30 -3.76 -1.69", "Se -4.89 -0.98 1.68", "Se -4.89 -0.98 -1.68", "Mo -3.22 -0.32 0.00"], "landing_from_above": ["Sb -0.07 0.04 0.00", "Mo 3.05 -0.13 0.00", "Se 4.79 -0.92 1.64", "Se 4.79 -0.92 -1.64", "Se -3.04 1.76 1.66", "Se -3.04 1.76 -1.66", "Mo -1.39 2.70 0.00", "Se -1.60 4.60 1.64", "Se -1.60 4.60 -1.64", "Mo 1.38 2.68 0.00", "Se 3.06 1.77 1.65", "Se 3.06 1.77 -1.65", "Se 1.59 4.59 1.64", "Se 1.59 4.59 -1.64", "Mo -1.63 -2.54 0.00", "Se 0.00 -3.54 1.65", "Se 0.00 -3.54 -1.65", "Mo 1.63 -2.57 0.00", "Se 3.19 -3.69 1.64", "Se 3.19 -3.69 -1.64", "Se -3.19 -3.67 1.64", "Se -3.18 -3.67 -1.64", "Se -4.79 -0.92 1.64", "Se -4.79 -0.92 -1.64", "Mo -3.03 -0.15 0.00"]}, "run_times": ["relaxation with r²SCAN+rVV10 in our DFT code (3 atoms): 7 s on 8 vCPUs (AMD EPYC).", "starting structures, relaxed by the learned potential PET-MAD-S 1.6 (74 atoms): 54 s on 4 vCPUs (AMD EPYC).", "r²SCAN+rVV10 relaxations in our DFT code, with searches for lower electronic states, 22 runs (74 to 75 atoms): 787 to 11,667 s each on 16 vCPUs (AMD EPYC, AMD EPYC 9755, Intel Xeon).", "a search for resting places and paths, by the learned potential PET-MAD-S 1.6 (75 atoms): 173 s on 8 vCPUs (AMD EPYC).", "single points in our DFT code, with searches for lower electronic states, by r²SCAN+rVV10, rev-vdW-DF2, RPBE, 3 runs (1 to 75 atoms): 48 to 1,983 s each on 16 vCPUs (AMD EPYC, AMD EPYC 9755).", "HSE06+rVV10 single point in our DFT code, started from r²SCAN+rVV10's, with searches for lower electronic states, 2 runs (74 to 75 atoms): 81 to 257 s each on one H100.", "HSE06+rVV10 single point in our DFT code, started from r²SCAN+rVV10's, with searches for lower electronic states (1 atoms): 15 s on one H200.", "r²SCAN+rVV10 relaxation of the solid metal in our DFT code (2 atoms): 16 s on 8 vCPUs (AMD EPYC)."]}